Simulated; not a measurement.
{"formula": "BaCe2NiS5", "space_group": "I4/mcm", "property": "altermagnetism and spin splitting", "method": {"name": "r²SCAN", "program": "dft", "known_error": "Its classing of a given order agreed with a second analysis for all 137 antiferromagnets in our tests, so it is as sure as the calculated order and structure."}, "notes": ["The remaining notes are on the crystal's structure and ground state.", "r²SCAN leaves the 4f electron of trivalent Ce at the Fermi level, which can make an insulator a metal. A partly filled 4f shell has several states in r²SCAN, and a calculation can end in one that is up to 0.1 eV per atom above the lowest.", "Beside the open 4f shell of trivalent Ce, Eu or Yb, the gap in r²SCAN usually opens at the 4f levels, and was 4 to 8 times too narrow in our tests on five oxides.", "r²SCAN can choose the wrong magnetic order, or give one to a crystal that really has none."], "caution": "The crystal's structure or ground state is in some doubt; see the notes after the results.", "values": {"is_altermagnet": false, "largest_spin_moment_within_a_sphere_μB": 1.23, "best_other_order_less_best_altermagnet_meV_per_magnetic_atom": -20}, "structure": {"cell": {"a": 7.855, "c": 13.516}, "sites": [["Ba", "4a", 0, 0, 0.25], ["Ce", "8h", 0.1624, 0.6624, 0], ["Ni", "4b", 0, 0.5, 0.25], ["S", "4c", 0, 0, 0], ["S", "16l", 0.1455, 0.6455, 0.3645]], "relaxed_in": "r²SCAN", "starting_structure": "a calculated one from the Alexandria database"}, "ground_state": {"method": "r²SCAN", "program": "dft", "energy_above_hull_meV_per_atom": 9, "magnetic_order": "antiferromagnetic"}, "notes_on_the_results": {"notes": ["In the calculated order, Ni spins are parallel out to 5.55 Å, and opposed in all of the Ni–Ni pairs at 6.76 Å and in none at 7.85 Å. In the calculated order, Ce spins are opposed in all of the Ce–Ce pairs at 3.61 Å and in half at 4.16 Å. The real crystal's pattern can be another.", "It isn't an altermagnet, since a translation takes one spin's atoms to the other's, which makes the two spins' bands the same at every k-point. Of the orders that were searched, the best altermagnet lies 20 meV per Ce or Ni atom higher. That compares the best order of each sort on the structure and k-points of the search's rougher runs, and so leaves out what each gains by relaxing.", "The remaining notes are on the crystal's structure and ground state.", "In its magnetic order, a distortion strains the crystal by up to 0.6% and shifts atoms by up to 0.07 Å, which is averaged out in the structure that is given."]}}